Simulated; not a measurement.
{"formula": "CaRuPdSi2", "space_group": "I-4m2", "property": "electric field gradients and quadrupole couplings", "method": {"name": "r²SCAN", "program": "our DFT code", "known_error": "In our tests on 74 crystals, 83 quadrupole couplings of various elements lay typically 10% from the measured ones, and within 25% four times in five, though small ones can be far off."}, "notes": ["The gradients are for atoms at rest. Vzz is the tensor's principal value of largest size. A coupling is the size of eQVzz/h, for the isotope's tabulated quadrupole moment Q (Stone, IAEA, INDC(NDS)-0833, 2021).", "The gradient at Pd is what is left of large parts that cancel. In our repeats of gradients over 0.3 × 10²¹ V/m² that passed our other checks, our DFT code's and VASP's sizes differed by over a quarter at 3 of 36 sites of Pd and 12 of 55 of Pt."], "caution": "Some of these results are doubtful; see the notes after them.", "structure": {"cell": {"a": 4.091, "c": 10.09}, "sites": [["Ca", "2a", 0, 0, 0], ["Ru", "2c", 0, 0.5, 0.25], ["Pd", "2d", 0, 0.5, 0.75], ["Si", "4e", 0, 0, 0.3751]], "relaxed_in": "r²SCAN", "starting_structure": "a calculated one from the Open Quantum Materials Database"}, "values": {"sites": {"Ca": {"Vzz_1e21_V_per_m2": -1.8, "asymmetry": 0.0, "Vzz_axis": "along c", "isotope": "43Ca", "quadrupole_coupling_size_MHz": 1.78, "highest_NQR_line_MHz": 0.381}, "Ru": {"Vzz_1e21_V_per_m2": -2.36, "asymmetry": 0.0, "isotope": "101Ru", "quadrupole_coupling_size_MHz": 26.2, "highest_NQR_line_MHz": 7.87}, "Pd": {"Vzz_1e21_V_per_m2": 3.64, "asymmetry": 0.0, "isotope": "105Pd", "quadrupole_coupling_size_MHz": 58.1, "highest_NQR_line_MHz": 17.4}, "Si": {"Vzz_1e21_V_per_m2": -2.06, "asymmetry": 0.05}}}, "ground_state": {"method": "r²SCAN", "program": "our DFT code", "energy_above_hull_meV_per_atom": 0, "magnetic_order": "none"}, "notes_on_the_results": {"notes": ["At Ru, Pd and Si, a coarser mesh of k-points may change the gradient by up to a quarter, or by 0.04 × 10²¹ V/m² where it is small."]}, "run_times": {"this_property": ["Our DFT code, r²SCAN single point with electric field gradients, 2 runs (5 atoms): 19 s (2,304 k-points) and 30 s (4,608 k-points) on 4 vCPUs (AMD EPYC)."]}}